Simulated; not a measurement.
{"formula": "Li6UO6", "space_group": "R-3m", "property": "refractive index and optical absorption", "method": {"name": "r²SCAN by independent particles, moved to HSE06's gap, without excitons, local fields, phonons or spin–orbit coupling", "program": "dft", "known_error": "In our tests on 54 crystals with direct gaps over 1.2 eV, it missed the refractive index measured below the gap by 3% on average, while Abbe numbers were about a quarter too high, and absorption near the edge was often only half the measured."}, "notes": ["The onsets share the error of HSE06's gap. In our three tests on gaps that end in an empty f level, HSE06 without spin–orbit coupling lay 0 to 1.1 eV above the measured optical gap.", "Coordinates of k are in the reciprocal axes of the conventional cell.", "The remaining notes are on the crystal's structure and ground state.", "Where empty 5f levels set the gap, that in r²SCAN can be far narrower than a hybrid functional's, and we haven't tested it against measurement.", "With spin–orbit coupling a gap in r²SCAN is usually too narrow, so it needn't be nearer the real one than the gap without."], "caution": "Some of these results are doubtful; see the notes after them.", "structure": {"cell": {"a": 8.368, "c": 7.353}, "sites": [["Li", "18f", 0.3551, 0, 0], ["U", "3a", 0, 0, 0], ["O", "18h", 0.1241, 0.8759, 0.1456]], "relaxed_in": "r²SCAN", "starting_structure": "a calculated one from the Materials Project"}, "values": {"refractive_index_at_long_wavelengths": 1.77, "electronic_permittivity": 3.12, "refractive_index_at_589_nm": 1.8, "refractive_index_at_589_nm_by_polarisation": {"across c": 1.82, "along c": 1.75}, "birefringence_at_long_wavelengths": 0.071, "birefringence_at_589_nm": 0.076, "abbe_number": 32, "onset_of_direct_absorption_at_1_per_μm_eV": 4.64, "onset_above_band_gap_eV": 0.58, "onset_of_direct_absorption_at_10_per_μm_eV": 5.36, "direct_absorption_at_589_nm_per_μm": 0, "efficiency_of_an_ideal_solar_cell_0.5_μm_thick_by_direct_absorption_percent": 0.0}, "ground_state": {"method": "r²SCAN", "program": "dft", "energy_above_hull_meV_per_atom": 0, "magnetic_order": "none"}, "notes_on_the_results": {"notes": ["Every transition is moved up by 1.67 eV, which makes the least direct gap 4.06 eV, as in HSE06. That is also its band gap.", "The transition across r²SCAN's least direct gap, at the zone-boundary point k = (0, 1, 0.5), is forbidden or nearly so: its Kane energy 2|p|²/m is under 0.01 eV. No transition at that point up to 3.0 eV higher has a mean Kane energy of 1 eV.", "Direct absorption that is under 1 per μm, but can still matter in a thick piece, begins at the least direct gap of 4.06 eV.", "Some polarisation reaches 1 per μm at 4.62 eV, and at 4.88 eV all of them do, a spread of 0.26 eV. By axis, it is first reached at 4.62 eV across c and 4.88 eV along c. In between, the strongest absorption falls back to 1.7 per μm, at 4.78 eV.", "Up to 11 eV, the mean ε₂, smoothed, has peaks of 3.1 at 5.8 eV, 2.0 at 6.9 eV, 4.4 at 7.9 eV and 3.7 at 9.0 eV.", "With an empty 5f shell, the real absorption can begin far under HSE06's gap. UO₃'s begins about 1 eV under it (Wei et al., Chem. Sci. 16, 6744, 2025), and uranyl salts absorb from 2.5 eV (Skrodzki et al., Sci. Rep. 8, 11629, 2018), though our HSE06 gives UO₂F₂ a gap of 5.0 eV. If p, d or f levels of uranium form a band edge, spin–orbit coupling mixes them, which can brighten a weak or forbidden transition, though not one that parity forbids, and can shrink the spread between polarisations. r²SCAN misplaces the f levels of uranium, so the transitions from or to them are unreliable.", "Spin–orbit coupling, which is left out, narrows the least direct gap by 0.36 eV, and may move the onsets by as much."]}, "run_times": {"this_property": ["HSE06 single point with band energies (13 atoms, 80 k-points, bands at 3 k-points): 39 s on 16 vCPUs (AMD EPYC).", "r²SCAN single point with independent-particle optics, 2 runs (13 atoms, 5×5×5 k-mesh): 11 s (1 k-point for the optics, 31 empty bands) and 1.9 min (47 empty bands) on 4 vCPUs (AMD EPYC).", "Together these used 19 vCPU-minutes."]}}